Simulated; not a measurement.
{"material": "amorphous Al₃O₃N", "defect": "Eu in place of Al", "method": "These results are calculated by density functional theory, in the hybrid HSE06 unless a key names another functional. The film is modelled by 6 periodic cells, with no surface, which were chosen from 12 for a low energy and a wide gap. First the learned potential PET-MAD-S 1.6 quenched them from the melt at about 60 K/ps, with springs to keep hot anions from pairing. r²SCAN then aged each by keeping whichever of over 100 local disturbances lowered it, and r²SCAN+rVV10 relaxed it to zero stress. Plain r²SCAN then relaxed its atoms once more. Each site is a random Al atom of a cell. The film only relaxes about the defect, and isn't melted or annealed with it, so an impurity that was there during growth may be bonded otherwise. Our plane-wave PAW DFT code relaxed each charge at fixed volume and spin, first in r²SCAN (500 eV) from distorted starts and from the neighbouring charges' structures, and then in HSE06 (450 eV) from the best of those, at the k-point (¼, ¼, ¼), with Γ too for the band edges. Spin–orbit coupling and zero-point motion are left out. Charged cells have Kumagai and Oba's correction, and vertical levels that of Gake et al., both in our own code, with the film's dielectric constants from perturbation theory in r²SCAN, at Γ in one to three of its cells.", "known_error": "In our tests, mostly on vacancies, H and main-group guests in oxides and nitrides, a site's thermodynamic level in HSE06 moved by 0.05 eV in VASP at the same structures (root mean square), by 0.2 in a cell four times as large, and by 0.2 with 60% more starts, which moved a mean of six sites by 0.1. Most hardly moved, and a few by 1 eV or more. Those starts moved HSE06's vertical levels by 0.4 eV, and formation energies in both HSE06 and r²SCAN by 0.2, apart from two sites in Si₃N₄. Where we compared them, HSE06's gaps of such cells lay from about 1.5 eV under measured ones (SiO₂ and AlN) to about 1 over (Nb₂O₅), so whether a level near an edge is in a real film's gap isn't settled.", "check_against_measurements": "We found no measured level of an identified defect in an amorphous nitride. In HSE06, eleven vertical levels in amorphous oxides were 0.9 eV from measured absorption, photoemission and detrapping energies (root mean square), which misses our bar of 0.6, though an absorption also has the attraction that these leave out. The error in a change was 1.2 eV, against 2.1 for predicting none. HSE06's thermodynamic levels in two silicate glasses failed against redox potentials in melts: under 80% of pairs were in order, and changes were worse than predicting none. A melt compensates each charge and these cells don't, and the errors follow the defect's charge, by about 1 eV for each unit.", "warnings": ["Where a relaxed state has an unpaired hole on the film's anions, its spin was only tried parallel to the 4f shell's."], "definitions": "A level is the Fermi level at which two relaxed charges are equal in energy, whatever barrier lies between them. A vertical level keeps the atoms of its first charge, and has no attraction between electron and hole. Each method's edges are its own highest filled and lowest empty levels of the same cell with nothing added. They can be tail states, and they and the film's own traps can lie on the miscoordinated atoms that a fast quench leaves. U is the level at which a charge gains an electron less that at which it loses one. It is given only at sites where every carrier is on or beside the defect, and the spin on the Eu changes in both steps with no bond between anions made or broken, so its mean needn't be the difference of the mean levels. A carrier counts as spread if under about half of it lies in a sphere of 15 atoms' volume. So small a cell can't hold a shallow, hydrogen-like state. A state with no unpaired electron is spin-restricted. Each method has its own state of each charge, which is the lowest that it found, except that one with a spread carrier has to be 0.7 eV lower to count, and one with a carrier trapped elsewhere 0.5 eV. Charges that weren't tried can be lower, as the film itself can trap further carriers. A bond is any contact within 0.45 Å of the covalent radii's sum that no third atom bridges at over 80°. Formation energies have the Fermi level at the method's own valence edge, and exchange atoms with distorted bcc Eu and fcc Al. They leave out what the glass itself gained, where undoing the defect shows a gain. If the Eu held all the change, its formal valence would be the charge plus 3. An atom's spin or share is that in its Voronoi cell.", "charges_tried": ["+1", "0", "−1"], "site": "3 of 6", "place_angstrom": [2.42, 0.37, 0.4], "bonds_of_the_Al_that_was_there_in_r2scan": "O at 1.77, O at 1.80, N at 1.82, N at 1.98 Å", "the_host_cells_atoms_by_number_of_bonds_in_r2scan": {"Al": {"4": 30, "5": 18}, "N": {"4": 16}, "O": {"2": 2, "3": 42, "4": 4}}, "structure_before_relaxing_made_from_the_r2scan_host": {"lattice_angstrom": [[10.847, -0.147, 0.051], [-0.147, 10.408, 0.004], [0.052, 0.003, 10.588]], "positions_angstrom": {"Al1": [5.86, 2.33, 2.82], "Al2": [1.14, 2.17, 2.41], "Al3": [4.69, 9.88, 2.21], "Al4": [3.04, 9.25, 5.79], "Al5": [9.18, 1.27, 5.56], "Al6": [9.52, 7.9, 7.76], "Al7": [4.68, 2.75, 0.03], "Al8": [5.92, 0.43, 5.23], "Al9": [10.06, 4.05, 5.0], "Al10": [1.99, 4.56, 0.81], "Al11": [1.47, 9.47, 2.86], "Al12": [9.42, 0.14, 8.49], "Al13": [7.47, 4.76, 3.58], "Al14": [8.58, 6.96, 5.3], "Al15": [4.9, 5.18, 2.05], "Al16": [6.89, 4.05, 8.96], "Al17": [5.64, 7.98, 4.81], "Al18": [2.44, 7.37, 8.73], "Al19": [6.34, 5.87, 6.72], "Al20": [0.89, 0.47, 5.05], "Al21": [10.2, 4.46, 2.13], "Al22": [5.68, 1.52, 8.08], "Al23": [4.37, 9.82, 9.83], "Al24": [8.96, 5.16, 7.71], "Al25": [10.89, 2.48, 7.29], "Al26": [6.15, 7.39, 1.9], "Al27": [7.28, 9.1, 10.59], "Al28": [8.81, 2.18, 2.23], "Al29": [2.03, 5.33, 3.52], "Al30": [9.88, 5.41, 10.22], "Al31": [7.65, 1.55, 0.05], "Al32": [7.11, 3.13, 5.82], "Al33": [10.86, 2.39, 10.4], "Al34": [1.05, 7.64, 5.66], "Al35": [4.49, 4.1, 4.77], "Al36": [3.51, 6.43, 6.39], "Al37": [8.67, 9.84, 3.88], "Al38": [9.2, 7.65, 2.17], "Al39": [1.35, 4.98, 6.85], "Al40": [6.47, 8.73, 7.71], "Al41": [3.14, 1.87, 6.47], "Al42": [3.14, 7.53, 0.86], "Al43": [1.42, 9.88, 8.01], "Al44": [0.61, 7.22, 1.1], "Al45": [10.03, 10.27, 1.04], "Al46": [3.24, 3.97, 8.44], "Al47": [5.34, 6.79, 9.55], "N48": [9.84, 6.17, 1.33], "N49": [2.04, 6.25, 1.81], "N50": [10.41, 4.31, 6.87], "N51": [2.11, 8.34, 7.2], "N52": [4.8, 6.65, 0.9], "N53": [2.94, 9.36, 1.62], "N54": [2.71, 5.7, 8.02], "N55": [0.28, 4.31, 0.18], "N56": [7.26, 4.31, 7.17], "N57": [1.93, 5.99, 5.39], "N58": [0.84, 1.2, 0.79], "N59": [6.37, 2.37, 9.6], "N60": [6.18, 3.52, 4.22], "N61": [-0.07, 8.85, 1.8], "N62": [8.71, -0.05, 10.26], "N63": [1.57, 9.09, 4.64], "O64": [4.05, 1.11, 0.27], "O65": [1.88, 3.29, 7.37], "O66": [5.08, 3.45, 1.61], "O67": [7.68, 0.53, 4.61], "O68": [6.18, 9.21, 5.92], "O69": [4.01, 10.74, 5.91], "O70": [8.46, 3.96, 2.39], "O71": [9.21, 0.36, 2.44], "O72": [1.53, 0.82, 3.41], "O73": [4.01, 7.81, 5.34], "O74": [1.78, 0.65, 6.67], "O75": [6.71, 6.66, 5.12], "O76": [5.5, 5.04, 9.3], "O77": [10.02, 6.49, 8.78], "O78": [7.69, 8.11, 1.38], "O79": [3.37, 2.87, 5.1], "O80": [7.11, 1.71, 1.76], "O81": [9.13, 1.43, 7.29], "O82": [5.59, 9.62, 0.63], "O83": [3.95, 8.03, 9.59], "O84": [6.5, 5.83, 2.6], "O85": [10.93, 1.62, 8.85], "O86": [5.53, 8.53, 3.12], "O87": [6.33, 1.68, 6.46], "O88": [3.89, 5.17, 3.5], "O89": [9.89, 10.2, 5.06], "O90": [8.23, 9.2, 7.74], "O91": [0.24, 4.96, 3.65], "O92": [4.14, 2.42, 7.94], "O93": [1.62, 7.53, 10.26], "O94": [5.42, 7.16, 7.59], "O95": [10.42, 2.67, 2.74], "O96": [10.18, 7.5, 6.08], "O97": [-0.25, 9.47, 8.3], "O98": [6.72, 7.94, 9.44], "O99": [3.24, 3.76, 10.23], "O100": [8.67, 2.87, 5.01], "O101": [8.14, 6.7, 7.09], "O102": [2.55, 10.19, 9.34], "O103": [8.51, 4.61, 9.43], "O104": [8.79, 5.36, 4.62], "O105": [0.13, 2.18, 5.47], "O106": [5.47, 10.18, 8.47], "O107": [4.74, 5.15, 6.16], "O108": [8.63, 8.07, 3.82], "O109": [5.2, 0.76, 3.4], "O110": [9.16, 2.33, 0.44], "O111": [2.15, 3.59, 2.28], "Eu112": [2.42, 0.37, 0.4]}}, "gap_in_hse06_ev": 4.9, "gap_in_r2scan_ev": 3.96, "levels": [{"charges": "+1/0", "above_valence_edge_in_hse06_ev": 0.69, "below_conduction_edge_in_hse06_ev": 4.21, "above_valence_edge_in_r2scan_ev": 0.16, "notes_on_hse06": ["Here the spin changes on the atoms beside the Eu, and hardly on the Eu itself."]}, {"charges": "0/−1", "above_valence_edge_in_hse06_ev": 3.28, "below_conduction_edge_in_hse06_ev": 1.62, "above_valence_edge_in_r2scan_ev": 2.42}], "vertical_levels": [{"from_charge": "+1", "to_charge": "0", "above_valence_edge_in_hse06_ev": 2.22, "below_conduction_edge_in_hse06_ev": 2.68}, {"from_charge": "0", "to_charge": "−1", "above_valence_edge_in_hse06_ev": 4.25, "below_conduction_edge_in_hse06_ev": 0.65}, {"from_charge": "−1", "to_charge": "0", "above_valence_edge_in_hse06_ev": 2.27, "below_conduction_edge_in_hse06_ev": 2.62}], "states_in_hse06": [{"charge": "+1", "unpaired_electrons": 7, "carriers": "on or beside the defect", "lowest_of_the_charges_tried_at_fermi_levels": "below 0.69 eV", "formation_energy_in_r2scan_ev": 2.18, "correction_included_in_hse06_ev": 0.44, "bonds_of_the_added_Eu": "O at 2.11, N at 2.25, N at 2.34, O at 2.36, O at 2.49, N at 2.68 Å", "atoms_with_most_spin": [{"atom": "Eu112", "spin": 6.07}, {"atom": "N58", "spin": 0.61, "from_the_added_atom_angstrom": 2.2, "bonds": "Al at 1.86, Al at 1.93, Al at 1.93, Eu at 2.25 Å"}, {"atom": "O95", "spin": 0.27, "from_the_added_atom_angstrom": 4.4, "bonds": "Al at 1.72, Al at 1.78, Al at 1.97 Å"}], "other_minima": [{"uncorrected_energy_over_this_in_hse06_ev": -0.32, "unpaired_electrons": 7, "carriers": "some trapped elsewhere in the film"}], "unpaired_electrons_tried_in_either_method": [7], "starts": {"HSE06": 4, "r²SCAN": 14}, "largest_force_ev_per_angstrom": 0.018, "relaxed_positions_of_atoms_that_moved_over_0.15_angstrom": {"Al7": [4.55, 2.58, 0.1], "Al33": [10.64, 2.51, 10.36], "Al41": [3.06, 1.99, 6.49], "Al42": [3.29, 7.44, 0.98], "Al43": [1.47, 9.84, 7.78], "Al45": [9.78, 10.3, 1.08], "Al46": [3.67, 4.22, 8.52], "N52": [4.91, 6.54, 0.86], "N53": [3.04, 9.1, 1.84], "N58": [0.45, 1.38, 0.88], "O64": [4.0, 0.92, 0.26], "O71": [9.04, 0.36, 2.48], "O76": [5.32, 5.02, 9.09], "O91": [0.26, 4.82, 3.62], "O93": [1.56, 7.82, 10.21], "O95": [10.41, 2.57, 2.57], "O102": [2.76, 10.21, 8.92], "O103": [8.37, 4.72, 9.47], "O110": [8.94, 2.44, 0.37], "Eu112": [1.92, -0.18, 0.22]}}, {"charge": "0", "unpaired_electrons": 6, "carriers": "on or beside the defect", "lowest_of_the_charges_tried_at_fermi_levels": "above 0.69 eV and below 3.28 eV", "formation_energy_in_r2scan_ev": 2.34, "bonds_of_the_added_Eu": "O at 2.14, N at 2.16, N at 2.37, O at 2.38, O at 2.50, N at 2.71 Å", "atoms_with_most_spin": [{"atom": "Eu112", "spin": 6.02}], "unpaired_electrons_tried_in_either_method": [6], "starts": {"HSE06": 1, "r²SCAN": 9}, "largest_force_ev_per_angstrom": 0.009, "relaxed_positions_of_atoms_that_moved_over_0.15_angstrom": {"Al7": [4.58, 2.58, 0.11], "Al33": [10.7, 2.45, 10.38], "Al41": [3.06, 1.99, 6.52], "Al42": [3.29, 7.44, 0.99], "Al43": [1.49, 9.84, 7.77], "Al45": [9.84, 10.35, 1.08], "Al46": [3.68, 4.22, 8.55], "N52": [4.91, 6.55, 0.85], "N53": [3.05, 9.1, 1.87], "N58": [0.53, 1.31, 0.82], "O64": [4.05, 0.92, 0.26], "O76": [5.33, 5.02, 9.11], "O93": [1.58, 7.79, 10.21], "O102": [2.81, 10.24, 8.87], "O103": [8.4, 4.71, 9.45], "O106": [5.62, 10.2, 8.48], "O110": [9.0, 2.43, 0.42], "Eu112": [1.95, -0.2, 0.19]}}, {"charge": "−1", "unpaired_electrons": 7, "carriers": "on or beside the defect", "lowest_of_the_charges_tried_at_fermi_levels": "above 3.28 eV", "formation_energy_in_r2scan_ev": 4.76, "correction_included_in_hse06_ev": -0.04, "bonds_of_the_added_Eu": "N at 2.24, O at 2.25, O at 2.44, N at 2.47, O at 2.65, N at 2.81 Å", "atoms_with_most_spin": [{"atom": "Eu112", "spin": 6.88}], "unpaired_electrons_tried_in_either_method": [7], "starts": {"HSE06": 1, "r²SCAN": 9}, "largest_force_ev_per_angstrom": 0.042, "relaxed_positions_of_atoms_that_moved_over_0.15_angstrom": {"Al2": [0.98, 2.16, 2.4], "Al7": [4.61, 2.59, 0.11], "Al33": [10.67, 2.45, 10.39], "Al41": [3.06, 1.98, 6.53], "Al42": [3.25, 7.45, 0.98], "Al43": [1.54, 9.85, 7.8], "Al45": [9.87, 10.33, 1.1], "Al46": [3.7, 4.22, 8.56], "N53": [3.08, 9.05, 1.93], "N58": [0.45, 1.36, 0.86], "O64": [4.18, 0.92, 0.29], "O71": [9.05, 0.37, 2.47], "O76": [5.34, 5.02, 9.1], "O82": [5.64, 9.48, 0.65], "O86": [5.69, 8.52, 3.13], "O92": [4.19, 2.56, 7.89], "O93": [1.63, 7.69, 10.23], "O95": [10.3, 2.73, 2.89], "O102": [2.91, 10.29, 8.78], "O103": [8.41, 4.73, 9.43], "O106": [5.67, 10.2, 8.51], "O110": [8.96, 2.48, 0.39], "Eu112": [1.98, -0.13, 0.19]}}]}